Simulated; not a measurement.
{"title": "A matched pair for the selective deposition of W: WOCl₄, with no inhibitor, on W(110) and on Si₃N₄", "precursor": "WOCl₄ [tetrachlorooxotungsten]", "co-reactant": "H₂ [hydrogen]", "series": ["Selective deposition: each precursor, with no inhibitor, on two surfaces. The first is bare W(110), and the second is amorphous Si₃N₄ with 4.3 NH₂ and 4.3 NH per nm²"], "method": "Plane-wave PAW DFT, on periodic slabs. Learned potentials quenched any glass and proposed the poses and paths, and r²SCAN+rVV10 refined the lowest, so it gives the structures, bond lengths and charges. The other functionals' energies are single points on those structures, with hybrids only where the slab has a gap. A lower pose or path may exist, and only a few sorts of first reaction were searched.", "known_errors": "Such calculations failed our test of whether they predict a measured selectivity. A kinetic rule, which we fixed beforehand, turned their energies into a call of growth on one surface, on the other, or with no selectivity. It was right for 22 of 50 published cases (44%), where always saying “no selectivity” is right for 25. Of the 25 selective cases it got 6 and had 3 backwards, and it called 9 of the other 25 selective. Where all the functionals agreed it was right for 19 of 38. On 24 further cases it got 11, as does that same guess. This tests the slabs, the energies and that rule together, and says nothing of any one energy's accuracy. The simpler comparisons of rates that are given here weren't tested themselves, and neither they nor the methods' agreement should be read as a forecast of whether or where a film grows. Each surface is one small, ideal patch, which is taken to stay as it is. A rate is that of the most reactive site that was found, however scarce, so a face with few such sites can seem as reactive as one with many. Steps, grain boundaries, dirt, later reactions, the precursor's decomposition in the gas and the growth of nuclei are left out, so a ratio of first steps' rates isn't a film's selectivity. This method's transition states missed our check against measurements: r²SCAN+rVV10 put 18 of 19, mostly of small molecules on silicon and metals, lower against the gas than experiments do, and was off by 0.38 eV on average (76% of their mean size, or 3.7 decades in a rate at 250 °C), and rev-vdW-DF2 by 0.30 eV (59%). A second check judged r²SCAN+rVV10's mean errors by pass marks that we fixed beforehand. Its measurements are mostly of small molecules, and its desorptions mostly of weakly bound ones, near 200 K. The 55 free-energy barriers to desorption from metals were 22% off, mostly too high, which passes, but is no better than guessing one value for all (rev-vdW-DF2 was 30% off, mostly too low, and misses). Without Au and Ag r²SCAN+rVV10's error is 32%, which would miss. The 31 on bare oxides and graphite were 18% off, which passes (rev-vdW-DF2 was 29% off, and misses). The 20 prefactors of desorption were 1.5 decades off, mostly too high, which only just passes, but is no better than guessing one value for all. The 16 free-energy barriers to a first reaction on metals were 26% off, mostly too low, which misses (rev-vdW-DF2 was 26% off, mostly too low, and misses). The 14 free-energy barriers to a layer's decomposition on metals were 51% off, mostly too high, which misses, and is no better than guessing one value for all (rev-vdW-DF2 was 50% off, and misses). The worst was four times too high, in a perfect layer that left its fragments no free site, and 3 more layers gave no value. The 10 chances that a precursor reacts at a collision were 4.2 decades off, too high in 8, which misses, and is no better than guessing one value for all (rev-vdW-DF2 was 4.0 decades off, too high in 8, and misses). About half of those references are our estimates from the dose that saturates a face, whereas the calculation is for its best site. The 12 chances that H₂ or CH₄ reacts at a collision with a metal were 1.6 decades off, too high in 12, which passes (rev-vdW-DF2 was 1.0 decades off, too high in 10, and passes). The 43 full layers' densities were 27% off, which misses. On metals the outcome was right for 42 of 43 molecules that react on heating, and 18 of 27 that leave whole, which misses. Another 5 of its slowest cases hadn't ended. No rate was checked for a precursor of Mo, Ru or Hf, on a native oxide, or for any precursor on a layer. The Si₃N₄ slab isn't in its lowest form. The values here count from the slab as it was prepared, unless they say otherwise.", "definitions": "Energies are electronic ones, in eV, with no zero-point term. A binding energy, a top and a reaction energy count from the surface and the molecule apart, and are negative where they lie lower. A reaction's top is its highest saddle, or what stands in for one, and its products may lie higher still. Its barrier is that top above the whole molecule's bound state, as it's given. No barrier was searched between that state and the gas or a path's start, so the desorption barrier is taken as the binding's size. A reaction's values are those of the site where its path was followed, and its product may lie lower at another. A table of the fastest reaction's rates takes each method's own fastest at each temperature. Where an earlier saddle is given, though, it does lie between the gas and the bound state, and the top is the highest after it. A star marks what is bound to the surface, and ·H a molecule or ligand that has taken up a hydrogen.", "rates": {"about": "Rates are by transition-state theory, from each named method's energies on r²SCAN+rVV10's structures, with a value for each temperature. The spread is the range of the methods' logarithms. rev-vdW-DF2 and optB88-vdW are close kin, so their agreement shows little. Gases are ideal, with their translation, rigid rotation, symmetry number and spin. Calculated vibrations are r²SCAN+rVV10's harmonic ones, of the whole molecule and of the surface's light atoms that it engages. A small imaginary one counts as real, and any under 50 cm⁻¹ is raised to that. Estimated vibrations come from a rule of ours, which turns a gas's rigid motions into soft vibrations and is fitted to calculated ones, so their prefactors are only typical ones. On 919 calculated states, most of them outside that fit, it misses the free energy's thermal part by 12% on average (about 13-fold in a rate at 280 °C), and by far more with bulky ligands, so it's shifted to match a like calculated state where there is one. Every site is taken to cover 0.2 nm², to match the calculated one, to ignore its neighbours and to trap each molecule that strikes it while it's empty. Desorption follows from that by detailed balance. Where an earlier saddle lies between the gas and the bound molecule, desorption has to cross that too. “At once” marks a constant over kT/h, about 10¹³ s⁻¹, where this theory fails and no spread is given. A reaction's rate is how fast an unreacted site is converted for good, if that were its only reaction. A product can fall back until its by-product leaves, or until a further step uses it up, which is assumed to take a second. Only the time that a site spends unreacted is counted, so a rate can exceed that step's. A reaction with no barrier, whose product lies below the bound molecule, is taken straight from the gas, with no wait as that molecule, so its rate is an upper limit. An H atom that splits off an arriving molecule on a metal is assumed not to return. The rate includes the wait for a molecule, so it can't exceed the collisions, and methods that all reach that limit may still differ on the barrier. Tunnelling, other conformers and a weakly bound molecule's free gliding are left out, so the spread isn't the whole error. These are single steps on an ideal face, and not rates of growth.", "celsius": [250, 400, 550], "pressures_Pa": {"precursor": 10, "co-reactant": 100}}, "surfaces": {"W(110)": {"is": "bare W(110)", "work_function_eV": {"r²SCAN+rVV10": 4.99}}, "Si₃N₄": {"is": "amorphous Si₃N₄ with 4.3 NH₂ and 4.3 NH per nm²", "note": "This is one patch of 1.2 nm² of one glass, whose sites differ from each other and from other patches'. Its top has tetrahedra that share an edge, which may be unusually reactive.", "slab's_band_edges_from_the_vacuum_eV": {"r²SCAN+rVV10": {"highest_filled": -4.53, "lowest_empty": -0.76}, "HSE06-D3(BJ)": {"highest_filled": -5.15, "lowest_empty": -0.75}}}}, "precursor_on_the_clean_surfaces": {"W(110)": {"cell": "1.13 nm², 64 atoms before the gas, 3×3 k-points and 540 eV", "doubts": ["Some of these results are doubtful; see the notes after them."], "whole_molecule": {"held_by": "4 bonds between its W and the face's W, 3 bonds between its O and the face's W and 3 bonds between its Cl and the face's W", "shortest_distances_Å": {"its W to the face's W": 2.63, "its O to the face's W": 2.06, "its Cl to the face's W": 2.44}, "its_most_stretched_bond": "W–O, by 25%", "bader_charge_of_the_bound_molecule_e": -1.97, "binding_energy_eV": {"r²SCAN+rVV10": -5.27, "rev-vdW-DF2": -4.69, "optB88-vdW": -4.59, "spread": "0.68 eV (13%)"}, "vibrations": "calculated", "desorption": {"log10_prefactor_per_second_at_400_C": 17.9, "log10_rate_constant_per_second": {"r²SCAN+rVV10": [-31.8, -20.7, -13.7], "rev-vdW-DF2": [-26.1, -16.3, -10.1], "optB88-vdW": [-25.1, -15.5, -9.5], "spread": [6.7, 5.2, 4.2]}}}, "fastest_reaction_by_r²SCAN+rVV10_at_400_C": {"equation": "WOCl₄ → WOCl* + Cl* + Cl* + Cl*, in which further bonds part too", "doubts": ["Some of these results are doubtful; see the notes after them."], "sort": "scission of its W–Cl bond", "bader_charge_of_the_gas's_atoms_at_its_end_e": -2.78, "reaction_energy_eV": {"r²SCAN+rVV10": -7.42, "rev-vdW-DF2": -6.68, "optB88-vdW": -6.51, "spread": "0.91 eV (12%)"}, "vibrations": "calculated", "notes_on_the_results": {"doubts": ["No barrier was found on the path to its product, so its rate is an upper limit.", "Bonds other than its own changed too, and the energies include that.", "Its reaction energy is that of a lower form of the product, to which no way was calculated."]}}, "log10_rate_of_the_fastest_reaction_per_site_per_second": {"r²SCAN+rVV10": [4.1, 4.0, 4.0], "rev-vdW-DF2": [4.1, 4.0, 4.0], "optB88-vdW": [4.1, 4.0, 4.0], "spread": [0.0, 0.0, 0.0]}, "other_reactions": [{"equation": "WOCl₄ → WCl₄* + O*", "r²SCAN+rVV10": {"reaction_energy_eV": -6.4}, "notes_on_the_results": {"doubts": ["No path was found."]}}], "notes_on_the_results": {"doubts": ["The bound molecule has a bond far longer than in the gas (W–O, by 25%), so it's only loosely called whole."]}}, "Si₃N₄": {"cell": "1.16 nm², 105 atoms before the gas, 1×1 k-points and 540 eV", "doubts": ["Some of these results are doubtful; see the notes after them."], "whole_molecule": {"held_by": "1 bond between its W and the face's N and 6 hydrogen bonds between its Cl and the face's H", "shortest_distances_Å": {"its W to the face's N": 1.96, "its Cl to the face's H": 2.08}, "its_most_stretched_bond": "W–Cl, by 17%", "bader_charge_of_the_bound_molecule_e": -0.49, "binding_energy_eV": {"r²SCAN+rVV10": -1.95, "rev-vdW-DF2": -1.79, "optB88-vdW": -1.97, "HSE06-D3(BJ)": -2.28, "ωB97M-V": -2.03, "spread": "0.49 eV (25%)"}, "vibrations": "calculated", "desorption": {"log10_prefactor_per_second_at_400_C": 13.7, "log10_rate_constant_per_second": {"r²SCAN+rVV10": [-1.2, 2.1, 4.2], "rev-vdW-DF2": [0.0, 3.0, 5.0], "optB88-vdW": [0.0, 3.2, 5.2], "HSE06-D3(BJ)": [-4.2, -0.2, 2.3], "spread": [4.2, 3.4, 2.9]}}}, "fastest_reaction_by_r²SCAN+rVV10_at_400_C": {"equation": "N–H* + WOCl₄ → N–WOCl₃* + HCl", "doubts": ["Some of these results are doubtful; see the notes after them."], "sort": "exchange of its Cl with the face's N–H", "lengths_at_its_top_Å": {"N–H, parting": 3.65, "W–Cl, parting": 5.04, "W–N, forming": 1.88}, "barrier_eV": {"r²SCAN+rVV10": 1.37, "rev-vdW-DF2": 1.3, "optB88-vdW": 1.28, "HSE06-D3(BJ)": 1.35, "spread": "0.09 eV (7%)"}, "top_eV": {"r²SCAN+rVV10": -0.58, "rev-vdW-DF2": -0.48, "optB88-vdW": -0.69, "HSE06-D3(BJ)": -0.93, "spread": "0.45 eV (78%)"}, "reaction_energy_with_the_by_product_in_the_gas_eV": {"r²SCAN+rVV10": -0.37, "rev-vdW-DF2": -0.31, "optB88-vdW": -0.47, "HSE06-D3(BJ)": -0.71, "spread": "0.40 eV (108%)"}, "the_same_with_the_product_settled_to_a_lower_form_which_the_rates_do_not_use_eV": {"r²SCAN+rVV10": -0.52, "rev-vdW-DF2": -0.47, "optB88-vdW": -0.61, "HSE06-D3(BJ)": -0.88, "spread": "0.41 eV (79%)"}, "desorption_barrier_of_the_by_product_eV": {"r²SCAN+rVV10": 0.31, "rev-vdW-DF2": 0.28, "optB88-vdW": 0.32, "HSE06-D3(BJ)": 0.32, "spread": "0.04 eV (13%)"}, "vibrations": "calculated", "log10_prefactor_per_second_at_400_C": 15.8, "notes_on_the_results": {"doubts": ["Its saddle is very loose, or another motion's."]}}, "log10_rate_of_the_fastest_reaction_per_site_per_second": {"r²SCAN+rVV10": [2.7, 4.0, 3.9], "rev-vdW-DF2": [3.4, 3.9, 3.7], "optB88-vdW": [3.5, 4.0, 4.0], "HSE06-D3(BJ)": [2.9, 4.0, 4.0], "spread": [0.8, 0.1, 0.3]}, "other_reactions": [{"equation": "N–H* + WOCl₄ → N–WCl₄(OH)*", "doubts": ["Some of these results are doubtful; see the notes after them."], "r²SCAN+rVV10": {"earlier_saddle_on_the_way_to_the_bound_molecule_eV": -0.44, "top_eV": -0.61, "reaction_energy_eV": -1.55}, "notes_on_the_results": {"doubts": ["At 400 °C its product mostly falls back.", "Its path starts from a form in which a proton has moved. The one way there that DFT traced has a saddle above the rest of its path, at about -0.41 eV in r²SCAN+rVV10. The bound molecule lies behind that too, so it counts in the rate from the gas, but not in the barrier from there. Another way might be lower.", "Its reaction energy is that of a lower form of the product, to which no way was calculated."]}}], "notes_on_the_results": {"doubts": ["One of the face's protons moved to, or well towards, another atom under the bound molecule. The binding includes that, and no barrier to it was searched for."]}}}, "co_reactant_on_the_clean_surface": {"W(110)": {"cell": "1.13 nm², 64 atoms before the gas, 3×3 k-points and 510 eV", "doubts": ["Some of these results are doubtful; see the notes after them."], "whole_molecule": {"held_by": "2 bonds between its H and the face's W", "shortest_distances_Å": {"its H to the face's W": 1.87}, "its_most_stretched_bond": "H–H, by 21%", "bader_charge_of_the_bound_molecule_e": -0.18, "binding_energy_eV": {"r²SCAN+rVV10": -0.57, "rev-vdW-DF2": -0.42, "optB88-vdW": -0.35, "spread": "0.22 eV (39%)"}, "vibrations": "calculated", "desorption": {"log10_prefactor_per_second_at_400_C": 14.6, "log10_rate_constant_per_second": {"r²SCAN+rVV10": [9.7, 10.8, 11.5], "rev-vdW-DF2": [11.1, 11.9, 12.4], "optB88-vdW": [11.8, 12.5, 12.8], "spread": [2.1, 1.7, 1.3]}}}, "fastest_reaction_by_r²SCAN+rVV10_at_400_C": {"equation": "H₂ → H* + H*", "doubts": ["Some of these results are doubtful; see the notes after them."], "sort": "scission of its H–H bond", "lengths_at_its_top_Å": {"H–H, parting": 1.04}, "bader_charge_of_the_gas's_atoms_at_its_end_e": -0.98, "barrier_eV": {"r²SCAN+rVV10": 0.03, "rev-vdW-DF2": 0.04, "optB88-vdW": 0.05, "spread": "0.02 eV"}, "top_eV": {"r²SCAN+rVV10": -0.55, "rev-vdW-DF2": -0.38, "optB88-vdW": -0.3, "spread": "0.25 eV (45%)"}, "reaction_energy_eV": {"r²SCAN+rVV10": -1.77, "rev-vdW-DF2": -1.44, "optB88-vdW": -1.34, "spread": "0.43 eV (24%)"}, "vibrations": "calculated", "log10_prefactor_per_second_at_400_C": 13.0, "notes_on_the_results": {"doubts": ["By r²SCAN+rVV10 at 400 °C its H could return within a second, so its rate holds only if that H is carried off."]}}, "log10_rate_of_the_fastest_reaction_per_site_per_second": {"r²SCAN+rVV10": [6.2, 6.2, 6.1], "rev-vdW-DF2": [6.2, 6.1, 6.0], "optB88-vdW": [6.2, 6.0, 5.8], "spread": [0.0, 0.2, 0.3]}, "notes_on_the_results": {"doubts": ["The bound molecule has a bond far longer than in the gas (H–H, by 21%), so it's only loosely called whole."]}}}, "comparison": {"about": "These are calculated steps on ideal slabs, and no forecast of whether or where a film grows, even where the methods agree. A rule that we built on such steps called 22 of 50 published cases of selective deposition rightly (44%), where always saying “no selectivity” gets 25. What follows comes from the same states as the rates above. The precursor's uptake is how often an empty site gains it for at least a second. Where the bound molecule stays that long, every collision is assumed to count, less any that a calculated saddle before that state turns back. Otherwise it's the collisions times the chance of its likeliest reaction that leaves its central atom there. It has a range where a product can fall back or carry that atom off, or where the whole molecule, if it ignored its neighbours, would fill most sites but leaves within a second, as the further step that uses that state up takes a second or no time. Where r²SCAN+rVV10 has a by-product leave within that second, its calculated exit is the further step, and gives no range.", "log10_of_the_precursor's_uptake_on_W(110)_over_that_on_Si₃N₄": {"r²SCAN+rVV10": [0.0, 0.0, 0.1], "rev-vdW-DF2": [0.0, 0.1, 0.3], "optB88-vdW": [0.0, 0.0, 0.0], "spread": [0.0, 0.1, 0.3]}, "at_400_C": "By r²SCAN+rVV10, on W(110) the precursor binds by 5.3 eV and stays, and is assumed to be taken up at every collision, which is an upper limit, as any barrier on its way in is left out. On W(110) its bound state already has a bond far longer than in the gas, and so is partly reacted. On Si₃N₄ the precursor is taken up by reacting (N–H* + WOCl₄ → N–WOCl₃* + HCl), at about 10^4 s⁻¹. Its calculated uptake is within tenfold on the two by all 3 methods. It's over 1 s⁻¹ on both by all 3 methods."}, "run_times": {"about": "Measured hours of all the calculations that this pair draws on, most of which other records share. A card is a GPU.", "programs": ["dft", "dft", "PET-MAD-S 1.6.0", "simple-dftd3 1.7"], "r²SCAN+rVV10": {"core_hours": 378.91}, "rev-vdW-DF2": {"core_hours": 22.05}, "optB88-vdW": {"core_hours": 22.73}, "HSE06-D3(BJ)": {"core_hours": 21.38, "card_hours": 0.01}, "ωB97M-V": {"core_hours": 19.5, "card_hours": 0.01}, "searches, and other runs": {"core_hours": 101.59, "card_hours": 0.09}}}